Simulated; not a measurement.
{"formula": "Nd2V2O4(SeO3)4·H2O", "space_group": "C2/c", "property": "relaxed structure and formation energy", "method": {"name": "r²SCAN", "program": "our DFT code", "known_error": "On compounds of trivalent lanthanides with 4f in the core in our tests, it missed measured volumes by 1.5% and five formation enthalpies by 0.1 eV per atom on average. Its competing phases and elements may have used any of our builds. Put on one zero, their energies agreed within 0.13 meV per atom in nine of ten, but about one magnetic run in fifty ended in another state."}, "notes": ["The hull is built from a list of measured and predicted phases of these elements, in the same method. Most of those were relaxed by a learned potential and then loosely by DFT, which in a few left the potential's cell as it was.", "A label such as Se1 counts that element's sites, in the structure's order.", "Our list of phases has no other structure of this formula, so none was compared.", "Nd is calculated as trivalent, with its 4f electrons held in the core, so their moment and levels are left out. Its PAW file is pslibrary's, regenerated with an added f projector that was set by agreement with VASP.", "Holding 4f in the core leaves false steps in formation energy from one lanthanide to the next. In our tests against measurement, and relative to La₂O₃, the sesquioxides in plain r²SCAN are bound too weakly by 0.4 eV for each Pr, 0.25 for Nd and 0.1 for Sm, and too strongly by up to 0.1 for Tb to Er and 0.2 for Tm. Gd's and Lu's, with 4f in the valence, are 0.15 and 0.2 too weak on that scale. The steps are smaller in alloys. The energy above the hull mostly cancels these steps. A frozen 4f shell overstates the lanthanides' contraction. In our r²SCAN tests against measured cells, insulators' volumes were typically 2% too large with Pr or Nd and 1 to 2% too small with Dy to Tm, against 0.5% too large with Y, La or Lu.", "The gap in r²SCAN is usually too narrow, but the 4f levels that are left out, above all Pr's and Tb's, can really lie inside a wide gap, and make the real one narrower still."], "structure": {"cell": {"a": 24.962, "b": 6.961, "c": 8.295, "beta": 91.79}, "sites": [["Nd", "8f", 0.2191, 0.0733, 0.2973], ["V", "8f", 0.0502, 0.2792, 0.1948], ["H", "8f", 0.018, 0.1573, 0.8288], ["Se", "8f", 0.1031, 0.0867, 0.5216], ["Se", "8f", 0.1751, 0.4322, 0.9453], ["O", "4e", 0, 0.9248, 0.25], ["O", "8f", 0.0168, 0.2876, 0.3884], ["O", "8f", 0.0753, 0.4862, 0.1734], ["O", "8f", 0.0767, 0.1429, 0.0113], ["O", "8f", 0.1082, 0.1318, 0.3169], ["O", "8f", 0.1685, 0.0349, 0.548], ["O", "8f", 0.1975, 0.3494, 0.1264], ["O", "8f", 0.1974, 0.2711, 0.8083], ["O", "8f", 0.2267, 0.4023, 0.4285]], "relaxed_in": "r²SCAN", "before_relaxation": {"source": "a measured one from the Crystallography Open Database", "space_group": "C2/c", "cell": {"a": 25.015, "b": 6.927, "c": 8.243, "beta": 91.73}, "sites": [["Nd", "8f", 0.2185, 0.0752, 0.2976], ["V", "8f", 0.0503, 0.2813, 0.1955], ["H", "8f", 0.001, 0.166, 0.839], ["Se", "8f", 0.1034, 0.0841, 0.5227], ["Se", "8f", 0.1754, 0.4319, 0.9455], ["O", "4e", 0, 0.9239, 0.25], ["O", "8f", 0.0165, 0.2909, 0.3899], ["O", "8f", 0.0747, 0.4883, 0.1747], ["O", "8f", 0.0777, 0.1456, 0.0082], ["O", "8f", 0.1085, 0.1336, 0.3179], ["O", "8f", 0.1689, 0.0357, 0.5503], ["O", "8f", 0.1956, 0.3525, 0.1298], ["O", "8f", 0.1993, 0.2694, 0.812], ["O", "8f", 0.2268, 0.4037, 0.4313]]}}, "values": {"formation_energy_eV_per_atom": -1.897, "energy_above_hull_meV_per_atom": 0, "band_gap_eV": 2.25, "gap_is_direct": true, "least_direct_gap_eV": 2.25, "density_g_per_cm3": 4.52, "volume_Å3_per_atom": 13.34, "magnetic_order_without_4f_moments": "none", "dimensions_of_bonding": 3, "is_polar": false, "nearest_neighbours_Å": {"H–O": 0.97, "V–O": 1.58, "Se–O": 1.68, "Nd–O": 2.44}, "neighbours": {"Nd": "10 O at 2.44 to 2.81 Å", "V": "5 O (1 at 1.58 and 4 at 1.79 to 2.02 Å) [VO₅ square pyramid]", "H": "1 O at 0.97 Å, facing 1 O at 2.08 Å (O–H···O 140°)", "Se1 and Se2": "3 O at 1.68 to 1.74 Å [SeO₃ trigonal pyramid]", "O1": "2 H at 0.97 Å (108° apart)", "O2": "2 V at 1.79 and 1.83 Å (96° apart)", "O3": "1 V at 1.58 Å", "O4": "1 Se at 1.73 Å and 1 V at 1.93 Å (Se–O–V 124°)", "O5": "1 Se at 1.74 Å, 1 V at 2.02 Å (Se–O–V 121°) and 1 Nd at 2.81 Å", "O6, O7 and O8": "1 Se at 1.68 to 1.70 Å and 2 Nd at 2.44 to 2.66 Å", "O9": "1 Se at 1.74 Å and 3 Nd (1 at 2.54, 1 at 2.62 and 1 at 2.63 Å)"}, "shortest_distances_of_other_pairs_Å": {"V–V": 2.69, "Nd–Nd": 3.9}, "lowest_mixture_of_other_formulas": [{"formula": "V2O3(SeO3)2", "space_group": "P2_1/c", "share_of_atoms": 0.366, "formation_energy_eV_per_atom": -1.676, "structure_is_from": "the Materials Project"}, {"formula": "Nd2(SeO3)3", "space_group": "Pnma", "share_of_atoms": 0.29, "formation_energy_eV_per_atom": -2.003, "structure_is_from": "the Materials Project"}, {"formula": "Nd(HSeO3)(SeO3)·2H2O", "space_group": "P2_12_12_1", "share_of_atoms": 0.237, "formation_energy_eV_per_atom": -1.444, "structure_is_from": "the Materials Project"}, {"formula": "NdVO4", "space_group": "I4_1/amd", "share_of_atoms": 0.107, "formation_energy_eV_per_atom": -3.252, "structure_is_from": "the Materials Project"}], "energy_above_that_mixture_meV_per_atom": -13}, "measured": ["Measured at an unlisted temperature: a = 25.015 Å, b = 6.927 Å, c = 8.243 Å and β = 91.73° (Li et al., Dalton Transactions, 2010; COD 7026890). The relaxed volume is 0.9% larger. In the measured cell, the relaxed fractional coordinates put every atom but H within 0.06 Å of its measured place, and every H within 0.44 Å. A measured place of H is often rough, above all where it was found with X-rays, which hardly see H and put it too near the atom that it is bonded to.", "Measured: volume 13.22 Å³/atom (293 K, diffraction)."], "notes_on_the_results": {"notes": ["DFT reaches this structure both by itself and after a learned potential has taken the relaxation's first steps. No distortion of lower symmetry was looked for, except any that an order of spins or orbitals brings, so the crystal may be unstable against one.", "Through its 10 O, Nd shares faces with 2 Nd, edges with 3 Nd and 3 Se, and corners with 1 V and 4 Se. Through its 5 O, V shares an edge with 1 V, and corners with 1 Nd and 2 Se. Through its 3 O, Se1 shares an edge with 1 Nd, and corners with 1 Nd and 2 V. Through its 3 O, Se2 shares edges with 2 Nd, and corners with 3 Nd.", "The formation energy is relative to double hcp Nd, bcc V, H₂ molecules, trigonal Se and O₂ molecules.", "The relaxed crystal is itself among the listed phases, one from the Materials Project, and the Materials Project or the COD lists a sample in its space group.", "No moments survive from a start with parallel spins.", "The band gap is direct, at Γ. The conduction bands are as low at the zone-boundary point k = (0.5, 0.5, 0), to within 0.01 eV. Here k is in the reciprocal axes of the conventional cell."]}, "run_times": {"relaxation_and_ground_state": ["The learned potential PET-OMat, first guess at the structure, which DFT may not use (54 atoms): 27 s on 4 vCPUs (Intel Xeon).", "Our DFT code, r²SCAN single point, 2 runs (54 atoms, 15 k-points, spin-polarised): 15 to 21 s each on 16 vCPUs (AMD EPYC).", "Our DFT code, r²SCAN relaxation, 4 runs (54 atoms): from 16 s (15 k-points, 3 steps) to 45 s (15 k-points, 12 steps) on 16 vCPUs (AMD EPYC), summing to 2.0 min.", "Our DFT code, r²SCAN single point with band energies, 2 runs (54 atoms, 15 k-points): 16 s (bands at 13 k-points) and 33 s (bands at 39 k-points) on 16 vCPUs (AMD EPYC).", "Together these used 57 vCPU-minutes."]}}